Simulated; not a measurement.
{"formula": "Rb4Na2BiSb", "space_group": "P-6m2", "property": "refractive index and optical absorption", "method": {"name": "r²SCAN+rVV10 by independent particles, moved to HSE06's gap, without excitons, local fields, phonons or spin–orbit coupling", "program": "dft", "known_error": "In our test on PbTe, whose gap spin–orbit coupling nearly closes, this method falsely made it a solar cell of 28% efficiency."}, "notes": ["If p, d or f levels of Bi and Sb form a band edge, spin–orbit coupling mixes them, which can brighten a weak or forbidden transition, though not one that parity forbids, and can shrink the spread between polarisations.", "The onsets share the error of HSE06's gap. In our tests on 56 compounds of Tl, Pb or Bi, HSE06 without spin–orbit coupling missed the measured gap by 0.5 eV on average, and was usually too wide.", "The remaining notes are on the crystal's structure and ground state.", "The ground state's two gaps alone don't show whether spin–orbit coupling has inverted the bands.", "Without spin–orbit coupling, the gap in r²SCAN+rVV10 of a compound of Pb, Bi or Po can be far wider than the real one, as it is in PbTe and Bi₂Te₃.", "With spin–orbit coupling a gap in r²SCAN+rVV10 is usually too narrow, unless the bands are inverted, so it needn't be nearer the real one than the gap without."], "caution": "Some of these results are doubtful; see the notes after them.", "values": {"refractive_index_at_long_wavelengths": 2.69, "electronic_permittivity": 7.23, "refractive_index_at_589_nm": 3.21, "refractive_index_at_589_nm_by_polarisation": {"across c": 3.2, "along c": 3.27}, "birefringence_at_long_wavelengths": 0.139, "birefringence_at_589_nm": 0.071, "abbe_number": null, "onset_of_direct_absorption_at_1_per_μm_eV": 0.84, "onset_above_band_gap_eV": 0.26, "onset_of_direct_absorption_at_10_per_μm_eV": 1.87, "direct_absorption_at_589_nm_per_μm": 30, "efficiency_of_an_ideal_solar_cell_0.5_μm_thick_by_direct_absorption_percent": 15.5}, "structure": {"cell": {"a": 5.735, "c": 11.642}, "sites": [["Rb", "2g", 0, 0, 0.3378], ["Rb", "2h", "1/3", "2/3", 0.1667], ["Na", "1e", "2/3", "1/3", 0], ["Na", "1f", "2/3", "1/3", 0.5], ["Bi", "1a", 0, 0, 0], ["Sb", "1d", "1/3", "2/3", 0.5]], "relaxed_in": "r²SCAN+rVV10", "starting_structure": "a calculated one from the Open Quantum Materials Database"}, "ground_state": {"method": "r²SCAN+rVV10", "program": "dft", "energy_above_hull_meV_per_atom": 1, "magnetic_order": "none"}, "notes_on_the_results": {"notes": ["Spin–orbit coupling takes much of HSE06's gap, so this spectrum, which lacks it, may be far from the real one.", "Every transition is moved up by 0.11 eV, which makes the least direct gap 0.58 eV, as in HSE06. That is also its band gap.", "The transition across r²SCAN+rVV10's least direct gap, at Γ, is weak: its Kane energy 2|p|²/m is 0.51 eV, as a mean over polarisations (0.76 across c and 0.00 along c). That is summed over the 2 transitions within about 0.03 eV of the lowest. The first transition at that point whose mean Kane energy is 1 eV or more lies 0.24 eV higher.", "Some polarisation reaches 1 per μm at 0.81 eV, and at 1.05 eV all of them do, a spread of 0.24 eV. By axis, it is first reached at 0.81 eV across c and 1.05 eV along c.", "Up to 8 eV, the mean ε₂, smoothed by 0.1 eV, has peaks of 9.1 at 2.3 eV, 10 at 3.4 eV, 6.9 at 4.1 eV and 1.7 at 7.0 eV.", "Light of 589 nm lies above the direct gap, so the index there is the real part of a complex one, which we haven't tested and which can change fast with the wavelength. The mean index doesn't rise from 656 nm to 486, where it is 3.31 and 1.79, so it has no Abbe number.", "Sunlight (AM1.5G) offers 63.5 mA/cm² above the band gap of 0.58 eV, of which a film 500 nm thick on a mirror, with no reflection at its front, absorbs 54.9. With only the radiative loss of a perfect absorber with that gap, a film's efficiency would be 15.5%.", "Spin–orbit coupling, which is left out, narrows the least direct gap by 0.48 eV, and may move the onsets by as much. A solar cell's efficiency could be far from this one.", "Spin–orbit coupling may invert these bands, which would make this spectrum's edge false."]}, "run_times": {"this_property": ["HSE06 single point with band energies (8 atoms, 75 k-points, bands at 6 k-points): 43 s on 16 vCPUs (AMD EPYC).", "r²SCAN+rVV10 single point with independent-particle optics (8 atoms, 108 k-points, 98 bands, k·p interpolation between the k-points): 40 s on 4 vCPUs (AMD EPYC).", "r²SCAN+rVV10 single point with independent-particle optics (8 atoms, 108 k-points, 1 k-point for the optics, 12 empty bands): 23 s on 4 vCPUs (AMD EPYC).", "Together these used 16 vCPU-minutes."]}}